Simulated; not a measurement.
{"formula": "ScNb2Co9", "space_group": "R-3m", "property": "electric field gradients and quadrupole couplings", "method": {"name": "r²SCAN", "program": "dft", "known_error": "In our tests on 74 crystals, none a known magnet or with a U, 83 quadrupole couplings lay typically 10% from the measured ones, but small ones can be far off, and in four salts with nearly degenerate d orbitals Fe's Mössbauer splittings were mostly 1.6 to 3 times too large."}, "notes": ["The gradients are for atoms at rest. Vzz is the tensor's principal value of largest size. A coupling is the size of eQVzz/h, for the isotope's tabulated quadrupole moment Q (Stone, IAEA, INDC(NDS)-0833, 2021). A site's number counts its element's sites in the structure's order.", "The gradients are those of the magnetic state, whose order, uneven filling of the orbitals or slight distortion can give a site a gradient or an asymmetry that the structure's symmetry forbids. Where it makes a site's atoms differ, the largest is given. An NQR line leaves out the hyperfine field of that order, which would split it.", "The remaining notes are on the crystal's structure and ground state.", "r²SCAN puts the magnetic metals Cr, Fe and Co too low in energy beside many of their compounds, so one that has been made can seem unstable, most of all where that element is among its competing phases.", "r²SCAN can give a metal moments that are too large, or that the real one lacks, and can choose the wrong order."], "caution": "Some of these results are doubtful; see the notes after them.", "structure": {"cell": {"a": 4.764, "c": 23.566}, "sites": [["Sc", "3a", 0, 0, 0], ["Nb", "6c", 0, 0, 0.1436], ["Co", "3b", 0, 0, 0.5], ["Co", "6c", 0, 0, 0.3334], ["Co", "18h", 0.1659, 0.8341, 0.2491]], "relaxed_in": "r²SCAN", "starting_structure": "a calculated one from the Alexandria database"}, "values": {"sites": {"Sc": {"Vzz_1e21_V_per_m2": 2.9, "asymmetry": 0.0, "isotope": "45Sc", "quadrupole_coupling_size_MHz": 15.4, "highest_NQR_line_MHz": 3.3}, "Nb": {"Vzz_1e21_V_per_m2": 6.32, "asymmetry": 0.0, "Vzz_axis": "along c", "isotope": "93Nb", "quadrupole_coupling_size_MHz": 48.9, "highest_NQR_line_MHz": 8.15}, "Co1": {"Vzz_1e21_V_per_m2": -3.92, "asymmetry": 0.0, "isotope": "59Co", "quadrupole_coupling_size_MHz": 39.8, "highest_NQR_line_MHz": 8.53}, "Co2": {"Vzz_1e21_V_per_m2": -5.56, "asymmetry": 0.0, "isotope": "59Co", "quadrupole_coupling_size_MHz": 56.4, "highest_NQR_line_MHz": 12.1}, "Co3": {"Vzz_1e21_V_per_m2": -5.15, "asymmetry": 0.61, "isotope": "59Co", "quadrupole_coupling_size_MHz": 52.3, "highest_NQR_line_MHz": 10.8}}}, "ground_state": {"method": "r²SCAN", "program": "dft", "energy_above_hull_meV_per_atom": 37, "magnetic_order": "ferromagnetic"}, "notes_on_the_results": {"notes": ["By Löwdin's projections, Nb's d orbitals hold 4.48 electrons, and dxy + dx²−y² − (dxz + dyz)/2 − dz² is +0.15, with z along the axis of Vzz. These counts move charge from anions to cations, so they compare only between sites with like neighbours, and to about 0.03 electron. A positive imbalance makes Vzz more positive, but uneven p orbitals, which aren't counted, often outweigh it.", "At Sc, Co1, Co2 and Co3, a coarser mesh of k-points may change the gradient by up to a quarter, or by 0.04 × 10²¹ V/m² where it is small."]}, "run_times": {"this_property": ["r²SCAN single point with electric field gradients, 2 runs (12 atoms, spin-polarised): 52 s (784 k-points) and 1.8 min (1,323 k-points) on 16 vCPUs (Intel Xeon).", "r²SCAN single point (12 atoms, 784 k-points, spin-polarised): 72 s on 16 vCPUs (Intel Xeon).", "Together these used 62 vCPU-minutes."]}}